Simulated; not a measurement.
{"formula": "NaRh2GeAs", "space_group": "I4mm", "property": "plasma frequency and Fermi velocity", "method": {"name": "r²SCAN", "program": "The DFT code and BoltzTraP2 26.3.1", "known_error": "In our tests on 28 metals, its plasma frequencies missed the measured ones by 13% in the median and were mostly too high, most of all in the magnets Fe and FeSn, at 1.7 and 2.6 times the measured."}, "notes": ["BoltzTraP2 interpolated the bands from 210 irreducible k-points. The sums over the Fermi surface are at 300 K, without spin–orbit coupling. The plasma frequency is Drude's, unscreened. All electrons are taken to have one mean free path λ, which isn't calculated. Correlations that make electrons heavier are left out."], "structure": {"cell": {"a": 4.083, "c": 10.589}, "sites": [["Na", "2a", 0, 0, 0], ["Rh", "4b", 0, 0.5, 0.2492], ["Ge", "2a", 0, 0, 0.374], ["As", "2a", 0, 0, 0.6259]], "relaxed_in": "r²SCAN", "starting_structure": "a calculated one from the Open Quantum Materials Database"}, "values": {"plasma_frequency_eV": 4.13, "rms_fermi_velocity_1e5_m_per_s": 6.7, "resistivity_times_mean_free_path_1e-16_ohm_m2": 19.7, "lowest_plasma_frequency_eV": 3.63, "highest_plasma_frequency_eV": 4.98, "resistivity_times_mean_free_path_along_best_axis_1e-16_ohm_m2": 15.1, "resistivity_times_mean_free_path_along_worst_axis_1e-16_ohm_m2": 23.3}, "ground_state": {"method": "r²SCAN", "program": "dft", "energy_above_hull_meV_per_atom": 0, "magnetic_order": "none"}, "notes_on_the_results": {"notes": ["The plasma frequency is 3.63 eV in the ab plane and 4.98 along c, with a root mean square of 4.13. On their own k-mesh, these sums have 0.26 states per eV and atom at the Fermi level.", "The resistivity times λ is 23.3 × 10⁻¹⁶ Ω m² in the ab plane and 15.1 along c, with a harmonic mean of 19.7."]}, "run_times": {"this_property": ["r²SCAN single point with band energies, 3 runs (5 atoms, 512 k-points): from 25 s (bands at 89 k-points) to 34 s (bands at 210 k-points) on 4 vCPUs (Intel Xeon), summing to 92 s.", "BoltzTraP2, band interpolation and Boltzmann transport, 2 runs (5 atoms, 4 bands): 10 s (89 irreducible k-points) and 12 s (210 irreducible k-points) on 4 vCPUs (Intel Xeon).", "Together these used 7.6 vCPU-minutes."]}}